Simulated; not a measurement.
{"formula": "Rb3Ag(PO4)2", "space_group": "P-1", "property": "band gap", "method": {"name": "HSE06, without phonons or spin–orbit coupling, but for the values that name the coupling", "program": "dft", "known_error": "In our one test on a compound with trivalent Cu, Ag or Au, the mixed-valent AgO, HSE06's gap was a few tenths of an eV narrower than the measured one, though it often overstates other metals' gaps between d levels."}, "notes": ["Coordinates of k are in the reciprocal axes of the conventional cell."], "caution": "The crystal's structure or ground state is in some doubt; see the notes after the results.", "values": {"band_gap_eV": 2.15, "gap_type": "indirect", "valence_top_at": "zone-boundary point k = (0, 0, 0.5)", "conduction_bottom_at": "zone-boundary point k = (0.5, 0, 0)", "least_direct_gap_eV": 2.26, "least_direct_gap_at": "zone-boundary point k = (0.5, −0.5, 0.5)", "band_gap_with_spin_orbit_eV": 2.16}, "structure": {"cell": {"a": 4.949, "b": 6.754, "c": 7.928, "alpha": 97.67, "beta": 89.92, "gamma": 106.52}, "sites": [["Rb", "1a", 0, 0, 0], ["Rb", "2i", 0.2977, 0.581, 0.7299], ["Ag", "1b", 0, 0, 0.5], ["P", "2i", 0.4007, 0.8141, 0.2769], ["O", "2i", 0.3102, 1.0197, 0.3336], ["O", "2i", 0.2656, 0.1167, 0.704], ["O", "2i", 0.266, 0.6477, 0.3851], ["O", "2i", 0.3465, 0.7513, 0.0863]], "relaxed_in": "r²SCAN", "starting_structure": "a guess, made by putting other elements into another crystal's structure, and relaxing or resizing it with learned potentials"}, "ground_state": {"method": "r²SCAN", "program": "dft", "energy_above_hull_meV_per_atom": 0, "band_gap_eV": 1.23, "magnetic_order": "none"}, "notes_on_the_results": {"notes": ["The gap with spin–orbit coupling is HSE06's, plus the 0.01 eV that the coupling adds to the gap in r²SCAN on this structure.", "In hindsight, the test on AgO probably shows no error of HSE06's.", "The remaining notes are on the crystal's structure and ground state.", "The crystal's relaxation moved far from the starting structure."]}, "run_times": {"this_property": ["HSE06 single point with band energies (14 atoms, 72 k-points, bands at 5 k-points): 29 s on 16 vCPUs (Intel Xeon).", "r²SCAN+SOC single point with band energies (14 atoms, 48 k-points, with a search for the band edges over many further k-points): 28 s on 16 vCPUs (Intel Xeon).", "Together these used 15 vCPU-minutes.", "Of these, the runs added for a study of the band edges with spin–orbit coupling (methods run: r²SCAN+SOC) used 7.5 vCPU-minutes.", "A calculation may also rest on runs that weren't added for it."]}}